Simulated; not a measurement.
{"subject": "Segregation of Sn in place of Al to the Σ3 (111)[1-10] symmetric tilt boundary of RuAl (CsCl type)", "series": ["Guests in place of Al at the Σ3 (111)[1-10] symmetric tilt boundary of RuAl (CsCl type), in which the guest changes", "Sn in place of Al at the grain boundaries of RuAl (CsCl type), in which the boundary changes"], "method": "Plane-wave PAW r²SCAN, at a cutoff of 450 eV, with no spin–orbit coupling, zero-point energy or entropy. The periodic cell has 112 sites and one guest for every 0.62 nm² of the boundary, 8.4 Å from its images. Its size is fixed, and its second boundary, whose atoms are held, is 12.5 Å away. The learned potential PET-MAD proposed forms at the boundary from 20 starts. r²SCAN relaxed 2 of those forms, mostly the likeliest to be lowest. The perfect crystal, in a cell of 128 sites, was searched likewise. Throughout, the perfect crystal included, the guest replaces one Al atom. It may prefer another sort of site, which isn't compared here. A guest beside a vacancy wasn't tried, and a large one may lie lower there. Relaxations ran to 0.015 eV/Å, looser than the program's default, on 6 k-points with a Gaussian smearing of 0.25 eV. Each energy is a single point on 39 k-points, at a smearing of 0.15 eV, with a search for lower electronic states, extrapolated to no smearing. In those the program solves a few k-points and interpolates to the rest, which isn't its default, and the search's trials take a coarser mesh. The other cells' meshes are about as dense. The other methods are such single points on r²SCAN's lowest structures, scaled to their own volume of RuAl: PBEsol (360 eV, lengths × 0.9975) and RPBE (360 eV, lengths × 1.0131). Neighbours are an element's atoms up to 1.25 times as far as its nearest. A segregation energy is a form's energy less that of the guest's lowest form in the perfect crystal, so a negative one means that the boundary binds it. Whether the guest would dissolve or precipitate isn't tested.", "known_errors": "In our tests on 6 cases in conducting compounds, twice the area moved the lowest segregation energy by 0.03 eV on average (3% of the mean size, and at most 0.05 eV), and the change in the work of separation by 0.02 eV on average (2% of the mean size, and at most 0.03 eV). Harder searches on other potentials found a form over 0.05 eV lower, in the bulk or at the boundary, in 1 of 20 random cases, and on the faces in 1 of 20. The wider cells were of NiAl, RuAl and TiN, the searches were in those, ZrN and TaN, and neither had a silicide or an antisite.", "lab_check": "Too few measurements could be compared to pass or fail our segregation energies in conducting compounds. Against the only one, a loosely measured free energy in NiAl, r²SCAN bound the guest too strongly, by 438% of the measured size.", "clean_boundary": {"method": "r²SCAN", "crystal": "CsCl type", "sigma": 3, "disorientation_deg": 60.0, "energy_J_m2": 1.557, "excess_volume_A": 0.43, "work_of_separation_J_m2": 4.41, "roomiest_hole_radius_A": 2.08, "roomiest_hole_radius_in_the_bulk_A": 1.67, "repeat_in_coincidence_cells": 1, "found_by": "A search of 1,140 trials on interatomic potentials, ranked by the learned PET-MAD, varied the grains' slide, the boundary's number of atoms and its repeat, at the crystal's composition. r²SCAN relaxed the lowest candidates, and this is the lowest of those that ended soundly, or the simplest that ties with it."}, "in_the_perfect_crystal": [{"form": "in place of Al", "r²SCAN": {"site_without_the_guest": {"neighbours": "8 Ru at a mean 2.58 Å and 6 Al at a mean 2.98 Å", "Voronoi_volume_A3": 13.3}, "guest_to_neighbours_A": {"Ru": [2.63, 2.63, 2.63, 2.63, 2.63, 2.63, 2.63, 2.63], "Al": [3.02, 3.02, 3.02, 3.02, 3.02, 3.02]}, "guest_Voronoi_volume_A3": 14.0, "largest_move_of_the_host_A": 0.05, "guest_Bader_charge_e": 0.6}}], "at_the_boundary": [{"form": "in place of Al, on the plane (the roomiest site)", "such_places_per_nm2": 6.49, "r²SCAN": {"site_without_the_guest": {"neighbours": "8 Ru at a mean 2.68 Å and 6 Al at a mean 3.12 Å", "Voronoi_volume_A3": 15.8}, "guest_to_neighbours_A": {"Ru": [2.7, 2.7, 2.74, 2.74, 2.74, 2.74, 2.74, 2.74], "Al": [3.15, 3.15, 3.16, 3.16, 3.16, 3.16]}, "guest_Voronoi_volume_A3": 16.7, "largest_move_of_the_host_A": 0.1, "guest_Bader_charge_e": 0.6, "segregation_energy_eV": -0.29}}, {"form": "in place of Al, 2.0 Å from the plane (the tightest site)", "such_places_per_nm2": 12.98, "r²SCAN": {"site_without_the_guest": {"neighbours": "7 Ru at a mean 2.54 Å and 6 Al at a mean 3.08 Å", "Voronoi_volume_A3": 14.4}, "guest_to_neighbours_A": {"Ru": [2.59, 2.59, 2.59, 2.62, 2.62, 2.62, 2.66], "Al": [3.1, 3.1, 3.1, 3.11, 3.11, 3.12, 3.83]}, "guest_Voronoi_volume_A3": 15.3, "largest_move_of_the_host_A": 0.07, "guest_Bader_charge_e": 0.57, "segregation_energy_eV": 0.12}}], "lowest_form": {"segregation_energy_eV": {"r²SCAN": -0.29, "PBEsol": -0.28, "RPBE": -0.29}, "agreement": "The methods agree on the sign. In r²SCAN, PBEsol and RPBE the boundary binds the guest. They span 0.01 eV, or 3% of the largest."}, "cohesion": {"method": "The cell is parted at a weak cut, though not the weakest, by 13 Å of vacuum, with a dipole correction, and relaxed. The change in the work of separation is the guest's energy on the faces less that in its lowest form at the boundary (Rice and Wang's measure), so a positive one strengthens it and a negative one embrittles it. This is ideal brittle parting, with no plasticity, and it matters only as far as the guest gathers there. r²SCAN relaxed 3 of the potential's forms on the faces.", "lab_check": "Too few measurements could be compared to pass or fail our changes to cohesion in conducting compounds. r²SCAN had the right sign for 0 of 2 guests that mechanical tests find to strengthen NiAl's boundaries, or for 2 of 2 with the guest left where the cut finds it. No other compound was checked.", "doubts": ["Some of these results are doubtful; see the notes after them."], "with_the_guest_in_its_lowest_form_on_or_just_under_either_face": {"form": "in place of Al, 0.4 Å beyond the outermost plane of a face that ends in Al", "r²SCAN": {"site_without_the_guest": {"neighbours": "4 Ru at a mean 2.50 Å and 3 Al at a mean 2.90 Å"}, "guest_off_that_site_A": 0.4, "guest_to_neighbours_A": {"Ru": [2.72, 2.72, 2.72, 2.74], "Al": [3.13, 3.13, 3.13]}, "largest_move_of_the_host_A": 0.17, "guest_Bader_charge_e": 0.35, "change_in_work_function_eV": 0.15, "segregation_energy_eV": -1.61}, "change_in_work_of_separation_eV_per_guest": {"r²SCAN": -1.32, "PBEsol": -1.29, "RPBE": -1.34}, "at_this_coverage": {"r²SCAN": {"J_m2": -0.34, "percent_of_the_clean_work": -7.8}}, "agreement": "The methods agree on the sign. In r²SCAN, PBEsol and RPBE it lowers the work of this parting, which may not be the easiest. They span 0.05 eV, or 4% of the largest."}, "with_the_guest_left_where_that_cut_finds_it": "the same form", "notes_on_the_results": {"doubts": ["In r²SCAN, PBEsol and RPBE, on the faces, the cell without the guest is magnetic, and the guest can change its moments.", "So its faces are metastable, and the value of a guest that disturbs them is unsure by up to about 0.8 eV."]}}, "structure": {"about": "The lowest form at the boundary, relaxed in r²SCAN, in Å, from the guest outwards. The boundary is normal to z.", "cell": [[8.437, 0.0, 0.0], [4.219, 7.307, 0.0], [0.0, 0.0, 24.968]], "atoms": "Sn 0.00 0.00 0.00; Ru 0.00 0.00 -2.70; Ru 0.00 0.00 2.70; Ru 2.14 1.23 1.18; Ru -2.14 1.23 -1.18; Ru -2.14 1.23 1.18; Ru 2.14 1.23 -1.18; Ru 0.00 -2.48 -1.18; Ru 0.00 -2.48 1.18; Al 0.00 2.43 2.00; Al 0.00 2.43 -2.00; Al -2.11 -1.22 -2.00; Al 2.11 -1.22 2.00; Al 2.11 -1.22 -2.00; Al -2.11 -1.22 2.00; Al -2.11 -3.65 0.00; Al -4.22 -0.01 0.00; Al 2.11 1.22 3.76; Al -2.11 1.22 -3.77; Al -2.11 1.22 3.77; Al 0.00 -2.44 -3.76; Al 2.11 1.22 -3.77; Al 0.00 -2.44 3.77; Ru 2.10 3.65 -2.65; Ru -4.22 -0.01 -2.65; Ru -4.22 -0.01 2.65; Ru -2.11 -3.65 2.65; Ru -4.22 -2.44 -1.17; Ru -4.22 -2.44 1.17; Ru 0.00 2.43 4.52; Ru 0.00 2.43 -4.52; Ru -2.11 -1.22 -4.52; Ru 2.11 -1.22 4.52; Ru 2.11 -1.22 -4.52; Ru -2.11 -1.22 4.52; Al 4.22 2.43 1.99; Al 4.22 2.43 -1.99; Al 0.00 0.00 5.39; Al 0.00 0.00 -5.39; Al -4.22 -2.44 -3.77; Al -4.22 -2.44 3.77; Ru 4.22 2.43 4.52; Ru 4.22 2.43 -4.52; Ru 2.11 1.21 6.26; Ru -2.11 1.22 -6.26; Ru -2.11 1.21 6.26; Ru 2.11 1.21 -6.26; Ru 0.00 -2.44 -6.26; Ru 0.00 -2.44 6.26; Al 2.11 3.65 5.38; Al -2.11 3.65 5.38; Al -2.11 3.65 -5.38; Al 2.11 3.65 -5.38; Al -4.22 0.00 -5.38; Al -4.22 0.00 5.38; Al -6.32 -3.65 0.00; Al 0.00 2.43 7.14; Al 0.00 2.43 -7.14; Al -2.11 -1.22 -7.14; Al 2.11 -1.22 7.14; Al 2.11 -1.22 -7.14; Al -2.11 -1.22 7.14; Ru -6.32 -3.65 -2.65; Ru -6.32 -3.65 2.65; Ru -4.22 -2.44 -6.26; Ru -4.22 -2.44 6.26; Ru 0.00 -0.01 8.00; Ru 0.00 -0.01 -8.00; Al 4.22 2.43 7.14; Al 4.22 2.43 -7.14; Ru 2.11 3.65 8.00; Ru -2.11 3.65 -8.00; Ru -2.11 3.65 8.00; Ru 2.11 3.65 -8.00; Ru -4.22 -0.01 -8.00; Ru -4.22 -0.01 8.00; Al 2.11 1.21 8.74; Al -2.11 1.21 -8.74; Al -2.11 1.21 8.74; Al 2.11 1.21 -8.74; Al 0.00 -2.44 -8.74; Al 0.00 -2.44 8.74; Al -4.22 -2.44 -8.74; Al -4.22 -2.44 8.74; Ru 0.00 2.43 9.87; Ru 0.00 2.43 -9.87; Ru -2.11 -1.22 9.87; Ru 2.11 -1.22 9.87; Ru -2.11 -1.22 -9.87; Ru 2.11 -1.22 -9.87; Al 0.00 0.00 -10.53; Al 0.00 0.00 10.53; Ru 4.22 2.43 9.87; Ru 4.22 2.43 -9.87; Al 2.11 3.65 -10.53; Al 2.11 3.65 10.53; Al -2.11 3.65 -10.53; Al -2.11 3.65 10.53; Al -4.22 0.00 -10.53; Al -4.22 0.00 10.53; Ru 2.11 1.21 -11.32; Ru 2.11 1.21 11.32; Ru -2.11 1.21 -11.32; Ru -2.11 1.21 11.32; Ru 0.00 -2.44 -11.32; Ru 0.00 -2.44 11.32; Ru -4.22 -2.44 -11.32; Ru -4.22 -2.44 11.32; Al 0.00 2.43 12.48; Al 2.11 -1.22 12.48; Al -2.11 -1.22 12.48; Al 4.22 2.43 12.48"}, "run_times": ["relaxations with the learned potential PET-MAD, which propose the guest's sites, 3 runs (112 to 128 atoms): 51 to 69 s each on 16 vCPUs (AMD EPYC).", "r²SCAN relaxation, 12 runs (112 to 128 atoms): 88 to 1,063 s each on 8 vCPUs (AMD EPYC, Intel Xeon).", "r²SCAN single point, with a search for lower electronic states, in the DFT code, 5 runs (112 to 128 atoms): 162 to 2,034 s each on 16 vCPUs (AMD EPYC, Intel Xeon).", "PBEsol stresses of the perfect crystal, for its lattice, in the DFT code (2 atoms): 5 s on 16 vCPUs (AMD EPYC).", "PBEsol single point, with a search for lower electronic states, in the DFT code, 2 runs (112 to 128 atoms): 131 to 648 s each on 16 vCPUs (AMD EPYC 9755).", "PBEsol single point, with a search for lower electronic states, in the DFT code, 2 runs (112 to 128 atoms): 17 to 33 s each on one H200.", "RPBE stresses of the perfect crystal, for its lattice, in the DFT code (2 atoms): 5 s on 16 vCPUs (AMD EPYC).", "RPBE single point, with a search for lower electronic states, in the DFT code, 2 runs (112 to 128 atoms): 165 to 507 s each on 16 vCPUs (AMD EPYC, AMD EPYC 9755).", "RPBE single point, with a search for lower electronic states, in the DFT code (128 atoms): 21 s on one H100.", "r²SCAN single point, with a search for lower electronic states, in the DFT code, 3 runs (112 atoms): 793 to 2,008 s each on 8 vCPUs (AMD EPYC, AMD EPYC 9755, Intel Xeon).", "PBEsol single point, with a search for lower electronic states, in the DFT code, 2 runs (112 atoms): 312 to 760 s each on 8 vCPUs (AMD EPYC, Intel Xeon).", "RPBE single point, with a search for lower electronic states, in the DFT code, 2 runs (112 atoms): 288 to 357 s each on 8 vCPUs (AMD EPYC).", "r²SCAN single point, with a search for lower electronic states, in the DFT code (112 atoms): 79 s on one H200.", "RPBE single point, with a search for lower electronic states, in the DFT code (112 atoms): 56 s on one H200."]}